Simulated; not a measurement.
{"formula": "AgAuTe4", "space_group": "P2/c", "property": "relaxed structure and ground state", "method": {"name": "OFR2", "program": "VASP 6.6.1", "in_general": "The crystal is relaxed with density functional theory in VASP, a plane-wave PAW code, using OFR2, a meta-GGA functional that takes the density's Laplacian in place of the orbitals' kinetic energy, with spin. DFT starts from a learned potential's guess (PET-MAD or PET-OMat) where that lies near the starting structure, and from the starting structure too where the guess goes far. A few collinear magnetic orders are tried wherever a moment survives, and the relaxation keeps the starting symmetry unless such an order lowers it. All this is at 0 K, for perfectly ordered crystals, without zero-point energy, spin–orbit coupling, a Hubbard U or long-range dispersion forces. VASP gives the energies, forces and stresses, and our own optimiser moves the atoms and the cell, with the stress corrected for the finite cutoff. In our tests 14 of 17 magnets with up to four atoms gave a result, for 4 to 38 core-hours each, and most larger ones hadn't after three hours on 16 CPUs. Its stress missed its energy's slope by enough to move the volumes of elemental H, Mn and Fe by 4 to 5%, and its forces on Zr were noisy by up to 0.08 eV/Å. Two elements that it doesn't take here converged in it to energies that seem too low by over 0.1 eV per atom, and a compound could do the same.", "caveats": ["In our tests this functional took one or more elements, which it isn't run on, to energies that seem too low by over 0.1 eV per atom. A compound could do the same."]}, "values": {"volume_Å3_per_atom": 27.78, "density_g_per_cm3": 8.12, "formation_energy_eV_per_atom": -0.083, "band_gap_eV": 0.0, "magnetic_order": "none"}, "structure": {"cell": {"a": 8.89, "b": 4.461, "c": 10.159, "beta": 124.16}, "sites": [["Ag", "2e", 0, 0.0165, 0.25], ["Au", "2b", 0.5, 0.5, 0], ["Te", "4g", 0.2013, 0.4707, 0.204], ["Te", "4g", 0.3076, 0.0935, 0.046]], "relaxed_in": "OFR2", "starting_structure": "a measured one from the Crystallography Open Database", "before_relaxation": {"space_group": "P2/c", "cell": {"a": 8.864, "b": 4.478, "c": 10.178, "beta": 124.44}, "sites": [["Ag", "2e", 0, 0.0182, 0.25], ["Au", "2b", 0.5, 0.5, 0], ["Te", "4g", 0.2014, 0.4722, 0.2011], ["Te", "4g", 0.3089, 0.0955, 0.0455]]}}, "measured": ["Measured at an unlisted temperature: a = 8.864 Å, b = 4.478 Å, c = 10.178 Å and β = 124.44° (TMPM. Tschermaks Mineralogische und Petrographische Mitteilungen 33, 203, 1984; COD 1509207). The relaxed volume is 0.1% larger. In the measured cell, the relaxed fractional coordinates put every atom within 0.04 Å of its measured place."], "notes_on_the_results": {"notes": ["Relaxed AgAuTe₄: space group P2/c, 12 atoms in the primitive cell, 27.78 Å³ per atom, 8.12 g/cm³", "Neighbours: Ag has 6 Te (2 at 2.74, 2 at 2.91 and 2 at 3.21 Å) [AgTe₆ octahedron, uneven bonds, angles 74 to 106°]. Au has 6 Te (2 at 2.67, 2 at 2.71 and 2 at 3.32 Å) [AuTe₄ square, angles 84 to 96°]. Te1 has 1 Au at 2.67 Å, 1 Te at 2.83 Å and 2 Ag at 2.91 and 3.21 Å. Te2 has 2 Au at 2.71 and 3.32 Å, 1 Ag at 2.74 Å and 1 Te at 2.83 Å.", "Formation energy: −0.083 eV per atom, from fcc Ag (space group Fm-3m), fcc Au (space group Fm-3m) and trigonal Te (space group P3_121).", "Magnetism: no moments. No lower state came from starting with parallel spins.", "Band gap (OFR2): none, as the valence and conduction bands overlap, by at least 0.26 eV. The density of states at the Fermi level, averaged over about 0.1 eV, is 0.08 per eV per atom."]}, "run_times": {"this_calculation": ["VASP, OFR2 single point (12 atoms, 16 k-points, spin-polarised, light settings): 3.7 min on 4 vCPUs (AMD EPYC).", "VASP, OFR2 single point, 3 runs (12 atoms): from 86 s (80 k-points, light settings) to 4.7 min (144 k-points) on 16 vCPUs, summing to 8.2 min.", "The learned potential PET-OMat, finite-difference Hessian to precondition DFT's relaxation, 2 runs (12 atoms): 11 to 17 s each on 4 vCPUs (AMD EPYC).", "VASP, OFR2 relaxation, 2 runs (12 atoms, 4 steps): 4.1 min (32 k-points) and 8.9 min (72 k-points) on 16 vCPUs.", "VASP, OFR2 single point with band energies (12 atoms, 144 k-points, bands at 570 k-points): 19 min on 16 vCPUs (Intel Xeon).", "Together these used 11 vCPU-hours."]}}